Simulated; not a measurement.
{"formula": "SrMg8Pd4", "space_group": "I4/mmm", "property": "optical response and colour of a metal", "method": {"name": "r²SCAN", "program": "dft", "known_error": "In our tests on 21 metals, its reflectance near 633 nm missed the measured one by 4 percentage points in the median, but by 19 to 28 in copper, TiN and AuAl₂, and in an earlier test by 38 in VN."}, "notes": ["The spectrum is that of independent particles, without local fields or spin–orbit coupling. The free electrons' damping isn't calculated, but taken as 0.1 eV. The transitions between bands are smeared by 0.1 eV, and their lifetimes, which would smooth peaks and dips, are left out.", "A reflectance is a flat surface's at normal incidence, and the colour is that of its mirror reflection in daylight. They and ε are means over polarisations. The film is free-standing and has that mean ε, and the sunlight is AM1.5G. The sphere is far smaller than the wavelength, and a value for a range is a mean over photon energy.", "The lowest plasmon is taken as the first energy at which ε₁ rises through zero with an ε₂ under 2, or under 5 if that zero is sharp. The strongest peak of energy loss can lie far higher. Over 8 eV ε₁ often grazes zero, so the plasmon can be many eV wide, and another zero could have counted. Its energy hasn't been tested against measurement."], "structure": {"cell": {"a": 9.484, "c": 5.678}, "sites": [["Sr", "2a", 0, 0, 0], ["Mg", "8i", 0.3387, 0, 0], ["Mg", "8j", 0.2747, 0.5, 0], ["Pd", "8f", 0.25, 0.25, 0.25]], "relaxed_in": "r²SCAN", "starting_structure": "a calculated one from the Alexandria database"}, "values": {"unscreened_plasma_energy_of_free_electrons_eV": 5.16, "least_unscreened_plasma_energy_over_polarisations_eV": 4.04, "polarisation_of_plasmon_and_onset": "across c", "lowest_plasmon_eV": 8.72, "interband_onset_eV": null, "reflectance_percent": {"450 nm": 60, "550 nm": 76, "633 nm": 79, "650 nm": 78}, "permittivity_at_633_nm": {"ε1": -14, "ε2": 10}, "interband_ε2": {"0.5 eV": 118, "0.75 eV": 48, "1 eV": 28, "1.25 eV": 20, "1.5 eV": 14, "2 eV": 9.5, "3 eV": 5.6, "5 eV": 3.5}, "plasmonic_quality_−ε1/ε2_at_633_nm": 1.3, "colour_CIELAB": {"L*": 90, "a*": -2, "b*": 12, "C*": 12}, "sunlight_absorbed_by_an_opaque_piece_percent": 24, "daylight_through_a_10_nm_film_percent": 40, "width_of_hyperbolic_range_eV": 0.0, "absorption_of_a_small_sphere_in_water_um2_per_um3": {"400 to 700 nm": 30, "700 to 1350 nm": 3.0}, "mean_interband_ε2_from_800_to_2500_nm": 38}, "ground_state": {"method": "r²SCAN", "program": "dft", "energy_above_hull_meV_per_atom": 39, "magnetic_order": "none"}, "notes_on_the_results": {"notes": ["The free electrons' plasma energy is 5.16 eV (5.6 across c and 4.0 along c). The plasmon is given for light polarised across c, where the crystal conducts best. With the transitions between bands, the lowest plasmon lies at 8.72 eV, where that polarisation's ε₁ rises through zero and ε₂, with the free electrons' part, is 1.4.", "For light polarised across c, the ε₂ of the transitions between bands is already over 1 at 0.3 eV, the lowest energy that is looked at, so no onset is given. A clear window, in which it stays under 1 just above the plasmon, is looked for only where the plasmon lies under 5 eV.", "At 633 nm, by axis, ε is −16 + 5.4i across c and −9.2 + 20i along c. Depending on the polarisation, it reflects 86% across c and 64% along c, a contrast of 22 points.", "The absorption of a small sphere of it in water has no strong, clear peak between 0.5 and 5 eV, but rises to 139 μm² per μm³ by 5 eV. The sphere's plasmon needs ε₁ near −3.5 and a small ε₂."]}, "run_times": {"this_property": ["r²SCAN single point with independent-particle optics (13 atoms, 256 k-points, 128-point k-mesh for the optics, 182 bands, k·p interpolation between the k-points): 2.2 min on 4 vCPUs (AMD EPYC)."]}}